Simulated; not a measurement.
{"formula": "Ca2NiIr3", "space_group": "R-3m", "property": "orbital make-up of the electronic states", "method": {"name": "r²SCAN, with Löwdin's projections of the states", "program": "our DFT code", "known_error": "In our tests on 61 crystals, our DFT code and VASP agreed within 0.05 eV on a centre and 1 point on a share nine times in ten, but another choice of orbitals often changes a share by 10 to 60% of itself, and typically moves a centre by 0.1 eV, or by 0.3 for an early metal's d and 0.7 for a metal's p."}, "notes": ["Our DFT code projects the states on free atoms' orbitals, made orthogonal by Löwdin's method, and our own script averages over energy, so counts and shares are approximate.", "A shell's centre is the mean energy of the middle 80% of its filled states, over all its element's atoms, and its marks are the means around their 10% and 90% points. Its count includes its share of the bonds, so a formally empty shell has one too.", "Energies are from the Fermi level, and states are counted down to −12 eV. A shell may have gaps between its marks, so its centre is a mean and needn't be a level. Weight in a distant band can pull a mark far out, and the centre too.", "Densities of states are of both spins, and are converged to about 5%, except beside narrow peaks and in dips. Those at the Fermi level are averaged over about 0.1 eV, so beside a steep edge they take in its tail.", "The rest of the states lies in shells that aren't named, such as most elements' outer s, or in no orbital, as between the atoms. Most metals' empty p shells aren't projected on, so their neighbours' counts and shares take in part of that weight.", "The empty d shell of Ca is projected on for the shares, and not for the counts.", "The d shell of Ca is wide enough to take in part of the neighbours' states, so its weight at the Fermi level can be too high.", "These states are calculated without spin–orbit coupling, which would split Ir 5d."], "caution": "The crystal's structure or ground state is in some doubt; see the notes after the results.", "values": {"filled_shells": {"Ni 3d": {"electrons_per_atom": 8.9, "centre_eV": -1.69, "lower_mark_eV": -3.4, "upper_mark_eV": -0.7}, "Ir 5d": {"electrons_per_atom": 8.2, "centre_eV": -2.78, "lower_mark_eV": -4.9, "upper_mark_eV": -0.6}}, "states_at_the_fermi_level_per_eV_per_atom": 0.56, "mean_states_per_eV_per_atom_in_ranges_from_the_fermi_level": {"−1.5 to 0 eV": 1.29, "−0.3 to 0 eV": 0.7, "0 to 0.3 eV": 0.63, "0 to 1.5 eV": 0.56}, "shares_at_the_fermi_level_percent": {"Ir 5d": 74, "Ni 3d": 14, "Ca 3d": 5, "the rest": 8}, "states_at_the_fermi_level_per_eV_per_atom_of_its_element": {"Ca 3d": 0.086, "Ni 3d": 0.46, "Ir 5d": 0.83}}, "structure": {"cell": {"a": 5.291, "c": 12.656}, "sites": [["Ca", "6c", 0, 0, 0.3759], ["Ni", "3a", 0, 0, 0], ["Ir", "9d", 0.5, 0, 0.5]], "relaxed_in": "r²SCAN", "starting_structure": "a calculated one from the Alexandria database"}, "ground_state": {"method": "r²SCAN", "program": "our DFT code", "energy_above_hull_meV_per_atom": 4, "magnetic_order": "ferromagnetic"}, "notes_on_the_results": {"notes": ["Within 1.5 eV of the Fermi level the density of states, per eV and atom and averaged over about 0.1 eV, is highest (1.90) at −0.80 eV. Within 1.5 eV of the Fermi level it is lowest (0.29) at +1.40 eV.", "The remaining notes are on the crystal's structure and ground state.", "DFT often gives a metal weak moments that the real one lacks, so this one's may not be real.", "Spin–orbit coupling takes the ground state's density of states at the Fermi level from 0.56 to 0.71 per eV per atom.", "Spin–orbit coupling takes the ground state's largest spin moment from 0.24 to 0.09 μB."]}, "run_times": {"this_property": ["Our DFT code, r²SCAN single point with density of states, 2 runs (6 atoms, 8×8×8 k-mesh, 15×15×15 k-mesh for the density of states, spin-polarised): 30 to 38 s each on 16 vCPUs (AMD EPYC).", "Of these, the runs added for the analysis of the shells (methods run: r²SCAN) used 8.0 vCPU-minutes.", "Of these, the runs added for the analysis of the Fermi level (methods run: r²SCAN) used 10 vCPU-minutes.", "A calculation may also rest on runs that weren't added for it."]}}